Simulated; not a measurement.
{"material": "amorphous Al₂₅Pb₁₆Si₇Te₅₂ oxide", "family": "optical oxide films and glasses", "design": {"base": "Te", "second": "Al", "second_percent": 25, "third": "Si", "third_percent": 7, "fourth": "Pb", "fourth_percent": 16}, "nominal_atomic_percent": {"Al": 9.21, "O": 63.17, "Pb": 5.89, "Si": 2.58, "Te": 19.15}, "method": "One cell of this glass, which learned potentials quenched from the melt and DFT then relaxed. One cell's values scatter about the glass's. Springs kept the hot anions from pairing. So fast a quench leaves more disorder than a real glass has, and the composition may really crystallise or unmix. VASP then calculated the cells in r²SCAN+rVV10 at one k-point, without spin. A cell counts as relaxed if no force is over 0.15 eV/Å. A learned potential proposes how the ions follow a strain or a field, and directions in which it slides are pinned. That can leave one cell's modulus a fifth too high. The moduli are Voigt's averages, an upper bound. Neighbours are counted within 1.32 times the cation's usual distance to its three nearest anions, and their means are over the cations. The mean bond length averages each kind of bond's median. The formation energy is from the elements' crystals and molecules, whose runs had their own cutoff and k-meshes, with no correction. The electrons' responses are plain r²SCAN's. The spectrum is of independent electrons on a finer mesh, with the empty bands raised by HSE06's shift. Tauc's line is fitted where α is 30,000 to 200,000 per cm, and no gap is given where it ends well below the cells' lowest transitions. The index is at 633 nm, from ε∞ in a finite field, with that spectrum's dispersion.", "check_against_measurements": {"summary": "Against measurements on dense films and bulk glasses of oxides and oxynitrides, this method's mean error, and its root-mean-square error in a change, were: density 1% low and 5% (45 cases); Young's modulus 18% low and 21% (29 cases); index 1% high and 3% (34 cases); dielectric constant κ 3% low and 37% (76 cases); Tauc gap 13% low and 23% (31 cases, and 1 with no value). Over amorphous materials of all sorts, they were 1% high and 2% for 50 bond lengths, and 1% high and 13% for 53 coordination numbers. No formation energy or thermal conductivity was compared.", "properties": {"density": {"bar": "met", "least_change_taken_as_resolved": "12%"}, "Young's modulus": {"bar": "missed, with an error in a change of 21% (23% among films), against a bar of 11% and 64% for predicting no change", "least_change_taken_as_resolved": "26%"}, "refractive index": {"bar": "missed, with an error in a change of 4.1% among films, against a bar of 3.5% and 19% for predicting no change", "least_change_taken_as_resolved": "7%"}, "dielectric constant κ": {"bar": "missed, with an error in a change of 37% (45% among films), against a bar of 15% and 90% for predicting no change", "least_change_taken_as_resolved": "57%"}, "Tauc gap": {"bar": "missed, with an error in a change of 23%, against a bar of 9% and 39% for predicting no change", "least_change_taken_as_resolved": "26%"}, "mean bond length": {"bar": "missed, with an error in a change of 2.7% among films, against a bar of 2% and 22% for predicting no change", "least_change_taken_as_resolved": "4%"}, "mean coordination number": {"bar": "missed, with an error in a change of 13% (15% among films), against a bar of 10% and 69% for predicting no change", "least_change_taken_as_resolved": "17%"}}}, "atoms_in_the_cell": {"Al": 10, "O": 63, "Pb": 6, "Si": 2, "Te": 19}, "density_g_per_cm3": 5.252, "youngs_modulus_gpa": 51.624, "mean_coordination": 4.297, "mean_bond_length_angstrom": 2.017, "formation_energy_ev_per_atom": -1.778, "static_dielectric_constant": 14.389, "refractive_index": 2.005, "tauc_gap_ev": 3.856, "bulk_modulus_gpa": 34.986, "shear_modulus_gpa": 20.583, "electronic_dielectric_constant": 3.831, "hse06_gap_between_levels_at_gamma_ev": 3.938, "failures": [], "structure_from_the_learned_potential": {"cubic_cell_side_angstrom": 11.573, "positions_angstrom": {"Al": [[3.824, 11.031, 10.27], [11.45, 6.361, 2.04], [9.055, 8.421, 5.663], [1.748, 8.632, 9.288], [11.292, 11.371, 4.482], [9.043, 8.02, 2.633], [9.228, 5.151, 0.901], [2.233, 6.934, 0.126], [4.033, 4.316, 11.423], [10.77, 7.613, 10.767]], "O": [[3.198, 1.454, 2.225], [3.182, 9.563, 9.564], [3.068, 0.645, 8.912], [0.891, 2.01, 0.906], [10.555, 6.501, 0.537], [0.993, 7.861, 10.74], [8.94, 9.498, 1.792], [11.159, 0.635, 8.768], [1.348, 3.839, 5.527], [8.692, 7.374, 7.002], [2.209, 7.081, 8.529], [0.446, 10.06, 3.644], [2.577, 1.69, 6.145], [7.092, 1.519, 2.006], [5.83, 3.525, 0.288], [6.641, 7.875, 11.312], [3.733, 4.281, 1.634], [10.927, 5.024, 3.014], [10.453, 11.407, 0.373], [7.159, 0.648, 4.925], [9.602, 0.036, 4.225], [10.79, 8.475, 5.423], [1.538, 7.738, 4.343], [10.533, 6.841, 9.214], [8.036, 5.393, 11.138], [5.397, 11.471, 9.579], [9.142, 0.771, 6.722], [0.706, 9.66, 8.364], [5.124, 5.612, 10.703], [5.826, 10.366, 3.133], [3.031, 10.131, 2.111], [3.677, 2.792, 10.568], [8.456, 6.524, 1.961], [10.477, 3.157, 5.071], [8.427, 2.197, 11.267], [8.334, 10.001, 5.917], [0.087, 11.113, 6.229], [4.902, 10.447, 0.083], [10.843, 7.796, 2.929], [4.759, 6.186, 7.452], [8.211, 11.489, 9.254], [8.253, 4.059, 2.067], [4.795, 10.944, 5.619], [9.826, 9.057, 10.697], [3.675, 8.647, 6.883], [2.486, 5.276, 3.842], [2.543, 0.241, 11.311], [3.646, 7.93, 0.319], [2.365, 3.384, 8.232], [10.491, 3.995, 0.357], [10.057, 1.835, 2.055], [8.268, 7.896, 4.192], [10.278, 4.949, 7.336], [4.197, 7.072, 4.833], [5.101, 2.628, 6.933], [6.65, 2.321, 9.3], [0.644, 1.287, 4.314], [7.42, 4.248, 7.513], [6.409, 9.476, 8.033], [2.528, 5.355, 10.997], [3.938, 3.084, 4.235], [1.53, 6.705, 1.719], [8.769, 5.085, 4.88]], "Pb": [[5.066, 7.98, 9.449], [2.664, 10.883, 6.938], [5.831, 8.843, 5.824], [9.119, 2.091, 8.628], [7.132, 5.832, 3.745], [1.007, 5.217, 9.23]], "Si": [[8.561, 11.54, 5.452], [0.141, 8.572, 4.113]], "Te": [[0.448, 2.225, 5.957], [2.169, 2.091, 9.693], [10.707, 10.663, 7.86], [8.923, 10.373, 0.127], [10.62, 5.061, 4.968], [9.041, 6.008, 8.257], [8.49, 2.419, 2.95], [5.434, 0.32, 4.103], [3.39, 3.412, 6.172], [5.85, 3.784, 8.363], [2.614, 3.4, 2.85], [6.491, 6.131, 0.384], [10.604, 2.097, 0.195], [6.584, 1.867, 11.522], [4.584, 9.258, 1.45], [3.182, 6.833, 6.711], [3.007, 6.971, 3.32], [6.638, 11.356, 8.211], [1.862, 0.29, 1.508]]}}, "structure_relaxed_by_dft": {"cubic_cell_side_angstrom": 11.65, "positions_angstrom": {"Al": [[3.83, 11.124, 10.345], [11.539, 6.421, 2.052], [9.137, 8.484, 5.696], [1.748, 8.692, 9.363], [11.387, 11.425, 4.548], [9.132, 8.095, 2.642], [9.291, 5.195, 0.915], [2.256, 6.973, 0.129], [4.086, 4.346, 11.512], [10.849, 7.638, 10.851]], "O": [[3.163, 1.477, 2.237], [3.147, 9.671, 9.632], [3.107, 0.694, 9.003], [0.835, 1.992, 0.91], [10.644, 6.521, 0.543], [1.001, 7.877, 10.805], [8.994, 9.57, 1.792], [11.254, 0.61, 8.827], [1.37, 3.838, 5.556], [8.826, 7.428, 7.047], [2.238, 7.155, 8.593], [0.478, 10.132, 3.692], [2.574, 1.708, 6.194], [7.124, 1.577, 1.997], [5.86, 3.549, 0.281], [6.714, 7.909, 11.344], [3.739, 4.262, 1.645], [11.031, 5.099, 3.055], [10.469, 11.501, 0.37], [7.223, 0.606, 4.935], [9.693, 11.637, 4.279], [10.869, 8.539, 5.426], [1.534, 7.766, 4.337], [10.561, 6.882, 9.298], [8.09, 5.439, 11.236], [5.411, 11.481, 9.611], [9.199, 0.759, 6.759], [0.692, 9.696, 8.424], [5.18, 5.653, 10.796], [5.816, 10.435, 3.191], [3.026, 10.196, 2.077], [3.707, 2.852, 10.613], [8.558, 6.588, 1.973], [10.587, 3.214, 5.075], [8.434, 2.216, 11.325], [8.39, 10.05, 5.971], [0.109, 11.183, 6.3], [4.899, 10.496, 0.07], [10.935, 7.877, 2.917], [4.801, 6.299, 7.52], [8.216, 11.56, 9.306], [8.317, 4.114, 2.105], [4.85, 11.013, 5.68], [9.954, 9.117, 10.825], [3.666, 8.713, 6.896], [2.512, 5.305, 3.843], [2.587, 0.297, 11.41], [3.653, 7.992, 0.325], [2.375, 3.4, 8.287], [10.536, 4.002, 0.404], [10.06, 1.846, 2.047], [8.369, 7.968, 4.208], [10.385, 5.001, 7.406], [4.174, 7.12, 4.874], [5.115, 2.651, 6.953], [6.619, 2.304, 9.368], [0.628, 1.283, 4.365], [7.494, 4.125, 7.55], [6.44, 9.525, 8.077], [2.579, 5.397, 11.078], [3.922, 3.103, 4.269], [1.549, 6.744, 1.722], [8.896, 5.168, 4.922]], "Pb": [[5.092, 8.071, 9.525], [2.711, 10.97, 7.027], [5.858, 8.881, 5.867], [9.154, 2.066, 8.688], [7.249, 5.9, 3.77], [1.053, 5.275, 9.288]], "Si": [[8.627, 11.588, 5.49], [0.154, 8.632, 4.122]], "Te": [[0.441, 2.248, 5.978], [2.205, 2.139, 9.761], [10.807, 10.725, 7.916], [8.987, 10.417, 0.12], [10.74, 5.109, 4.99], [9.132, 6.052, 8.287], [8.512, 2.455, 2.947], [5.48, 0.309, 4.168], [3.386, 3.422, 6.208], [5.898, 3.766, 8.379], [2.621, 3.422, 2.872], [6.544, 6.19, 0.372], [10.637, 2.115, 0.209], [6.602, 1.891, 11.58], [4.576, 9.325, 1.445], [3.213, 6.892, 6.773], [3.018, 7.006, 3.351], [6.657, 11.402, 8.258], [1.853, 0.312, 1.5]]}}, "run_times": ["melt and quench on the learned potential PET-MAD-S 1.6 (with VASP's single points, to correct its pressure), 6 runs (98 to 103 atoms): 4,044 to 4,830 s each on 4 vCPUs (Intel Xeon).", "r²SCAN+rVV10 relaxation in VASP, 6 runs (98 to 103 atoms): 475 to 1,929 s each on 16 vCPUs (AMD EPYC, Intel Xeon).", "r²SCAN response to a field in VASP, 4 runs (98 to 103 atoms): 609 to 1,631 s each on 16 vCPUs (AMD EPYC, Intel Xeon).", "r²SCAN response to a field in VASP (again, by damped steps, as the Born charges had missed their sum rule), 3 runs (100 to 103 atoms): 1,778 to 2,559 s each on 16 vCPUs (AMD EPYC, Intel Xeon).", "r²SCAN+rVV10 force constants in VASP, 4 runs (98 to 103 atoms): 415 to 801 s each on 16 vCPUs (AMD EPYC, Intel Xeon).", "r²SCAN+rVV10 elastic constants in VASP, 6 runs (98 to 103 atoms): 687 to 1,783 s each on 16 vCPUs (AMD EPYC).", "HSE06 levels in VASP, 4 runs (98 to 103 atoms): 268 to 315 s each on 16 vCPUs (AMD EPYC, Intel Xeon).", "r²SCAN optical spectrum in VASP, 4 runs (98 to 103 atoms): 657 to 753 s each on 16 vCPUs (AMD EPYC, Intel Xeon)."]}